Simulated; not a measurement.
{"formula": "TmCr4Al8", "space_group": "I4/mmm", "property": "relaxed structure and formation energy", "method": {"name": "r²SCAN", "program": "our DFT code", "known_error": "On magnetic metals in our tests, it missed measured formation enthalpies by 0.08 eV per atom and volumes by 2% on average. Its competing phases and elements may have used one too. Put on one zero, their energies agreed within 0.13 meV per atom in nine of ten, but about one magnetic run in fifty ended in another state."}, "notes": ["A learned potential took the relaxation's first steps, and DFT finished it. No distortion of lower symmetry was looked for, except any that an order of spins or orbitals brings, so the crystal may be unstable against one.", "The hull is built from a list of measured and predicted phases of these elements, in the same method. Most of those were relaxed by a learned potential and then loosely by DFT, which in a few left the potential's cell as it was.", "The states at the Fermi level are averaged over about 0.1 eV.", "A label such as Al1 counts that element's sites, in the structure's order.", "Our list of phases has no other structure of this formula, so none was compared.", "Tm is calculated as trivalent, with its 4f electrons held in the core, so their moment and levels are left out. Its PAW file is pslibrary's, regenerated with an added f projector that was set by agreement with VASP.", "Holding 4f in the core leaves false steps in formation energy from one lanthanide to the next. The energy above the hull mostly cancels these steps. r²SCAN puts the magnetic metals Cr, Fe and Co too low in energy beside many of their compounds, so one that has been made can seem unstable, most of all where that element is among its competing phases. In our tests, the formation energies of CoSb, Co₂P, Zr₂Co, HfCo₂, FeGe, FeSi and Cr₃Si lay about 0.1 to 0.2 eV per atom above measured ones, but those of Pt's alloys with Cr or Fe (CrPt₃, FePt, FePt₃ and Fe₃Pt) lay about as far below. A frozen 4f shell overstates the lanthanides' contraction. In our r²SCAN tests against measured cells, insulators' volumes were typically 2% too large with Pr or Nd and 1 to 2% too small with Dy to Tm, against 0.5% too large with Y, La or Lu.", "r²SCAN can give a metal moments that are too large, or that the real one lacks, and can choose the wrong order."], "structure": {"cell": {"a": 8.976, "c": 5.179}, "sites": [["Tm", "2a", 0, 0, 0], ["Cr", "8f", 0.25, 0.25, 0.25], ["Al", "8i", 0.3479, 0, 0], ["Al", "8j", 0.2754, 0.5, 0]], "relaxed_in": "r²SCAN", "before_relaxation": {"source": "a calculated one from the Materials Project", "space_group": "I4/mmm", "cell": {"a": 8.885, "c": 5.052}, "sites": [["Tm", "2a", 0, 0, 0], ["Cr", "8f", 0.25, 0.25, 0.25], ["Al", "8i", 0.3356, 0, 0], ["Al", "8j", 0.2788, 0.5, 0]]}}, "values": {"formation_energy_eV_per_atom": -0.299, "energy_above_hull_meV_per_atom": 2, "band_gap_eV": 0.0, "states_at_fermi_level_per_eV_per_atom": 0.29, "unenhanced_sommerfeld_coefficient_mJ_per_K2_per_mol_of_atoms": 0.68, "density_g_per_cm3": 4.72, "volume_Å3_per_atom": 16.05, "magnetic_order_without_4f_moments": "antiferromagnetic", "kind_of_order_is_decided_in_this_method": true, "net_moment_without_4f_moments_μB_per_formula_unit": 0.0, "dimensions_of_bonding": 3, "is_polar": false, "nearest_neighbours_Å": {"Cr–Cr": 2.59, "Cr–Al": 2.6, "Al–Al": 2.73, "Tm–Al": 3.12}, "neighbours": {"Tm": "12 Al (4 at 3.12 and 8 at 3.28 Å) and 8 Cr at 3.43 Å", "Cr": "2 Cr at 2.59 Å, 8 Al (4 at 2.60 and 4 at 2.74 Å) and 2 Tm at 3.43 Å [icosahedron]", "Al1": "9 Al (1 at 2.73, 4 at 2.82 and 4 at 3.23 Å), 4 Cr at 2.74 Å and 1 Tm at 3.12 Å", "Al2": "4 Cr at 2.60 Å, 6 Al (4 at 2.82 and 2 at 2.85 Å) and 2 Tm at 3.28 Å [distorted icosahedron]"}, "lowest_mixture_of_other_formulas": [{"formula": "CrAl", "space_group": "Pm-3m", "share_of_atoms": 0.462, "formation_energy_eV_per_atom": -0.232, "structure_is_by_analogy": true}, {"formula": "CrAl3", "space_group": "I4/mmm", "share_of_atoms": 0.308, "formation_energy_eV_per_atom": -0.201, "structure_is_from": "the Materials Project"}, {"formula": "TmAl2", "space_group": "Fd-3m", "share_of_atoms": 0.231, "formation_energy_eV_per_atom": -0.573, "structure_is_from": "the Materials Project"}], "energy_above_that_mixture_meV_per_atom": 2}, "notes_on_the_results": {"notes": ["The formation energy is relative to hcp Tm (taken without spin, though weak 5d moments would lower it by about 25 meV per atom), antiferromagnetic bcc Cr and fcc Al."]}, "run_times": {"relaxation_and_ground_state": ["The learned potential PET-OMat, first guess at the structure, which DFT may not use (13 atoms): 6 s on 4 vCPUs (AMD EPYC).", "Our DFT code, r²SCAN single point, 6 runs (13 atoms): from 11 s (256 k-points, light settings) to 22 s (256 k-points, spin-polarised, light settings) on 4 vCPUs (AMD EPYC), summing to 99 s.", "Our DFT code, r²SCAN single point, 21 runs (spin-polarised): from 8 s (13 atoms, 180 k-points, light settings) to 34 s (26 atoms, 128 k-points, light settings) on 16 vCPUs (AMD EPYC), summing to 5.7 min.", "Our DFT code, r²SCAN relaxation, 5 runs (spin-polarised): from 11 s (13 atoms, 180 k-points, 5 steps) to 95 s (26 atoms, 120 k-points, 8 steps) on 16 vCPUs (AMD EPYC), summing to 3.8 min.", "Our DFT code, r²SCAN single point with band energies (26 atoms, 250 k-points, bands at 77 k-points, spin-polarised): 52 s on 16 vCPUs (AMD EPYC).", "Together these used 2.9 vCPU-hours."]}}